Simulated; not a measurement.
{"formula": "Mg2VN3", "space_group": "Cmc2_1", "property": "point defect", "of": {"defect": "interstitial H"}, "method": {"name": "r²SCAN supercell at one k-point, searched from several starting structures in PBEsol, corrected for its size, and set against HSE06's band edges", "program": "VASP 6.6.1, with our DFT code for the band edges and the permittivity, and pydefect 0.10.1 for the correction"}, "notes": ["Charges from +1 to −1 were calculated, in a supercell of 72 atoms whose images lie 9.8 Å apart. There, at one mean-value k-point, away from Γ, VASP relaxed twelve defect structures with PBEsol, and then, with r²SCAN, the best at each charge that the defect held. A relaxation stops, often at its first step in the second functional, once it is predicted to gain under 4 meV more in the first or 8 meV in the second, and that gain is counted. One that runs out of steps may have up to 50 meV left. The size correction (after Kumagai and Oba) uses a static permittivity of 10.4 to 14.4 by axis.", "Only its likeliest places were calculated, so a lower one may have been missed. Only the nearest neighbours are listed, so longer bonds may be left out. HSE06 often makes so wide a gap too narrow, by a few tenths of an eV or, in the widest, by over 2 eV, so levels may lie further from one edge or both than is given, and one just inside the true gap may be missed. The edges' error also passes into the formation energies of charged states, and of those with a shallow or localised carrier.", "The remaining notes are on the crystal's structure and ground state.", "The gap in r²SCAN is typically 20 to 30% too narrow, by our tests."], "caution": "Some of these results are doubtful; see the notes after them.", "structure": {"cell": {"a": 9.849, "b": 5.788, "c": 5.05}, "sites": [["Mg", "8b", 0.1648, 0.1661, 0], ["V", "4a", 0, 0.3361, 0.4943], ["N", "4a", 0, 0.3641, 0.1296], ["N", "8b", 0.1484, 0.1839, 0.5824]], "relaxed_in": "r²SCAN", "starting_structure": "a calculated one from the Materials Project"}, "values": {"host_band_gap_eV": 3.06, "stable_charges": [1, 0, -1], "transition_levels": [{"charges": "+1/0", "above_valence_band_eV": 2.44, "below_conduction_band_eV": 0.61, "kind": "electron localised at the defect"}, {"charges": "0/-1", "above_valence_band_eV": null, "below_conduction_band_eV": null}], "formation_energy_with_fermi_level_at_valence_band_top_eV": {"+1": -0.71, "0": 1.73, "-1": 4.78}, "formation_energy_with_fermi_level_in_mid_gap_eV": 0.82, "growth_for_these_energies": {"favours_the_defect": "most", "chemical_potentials_from_elements_at_0_K_eV": {"H": -0.71}, "in_equilibrium_with": ["H₂ gas at 1000 K and 1 bar"]}, "unpaired_electrons": {"+1": 0, "0": 1, "-1": 0}, "capture_of_a_carrier": {"charge_before": 0, "captures": "hole", "zero_phonon_line_eV": 2.44, "relaxation_energy_eV": 0.46, "mean_phonon_energy_meV": 94, "huang_rhys_factor": 4.9, "classical_barrier_to_nonradiative_capture_eV": 2.13, "emission_peak_if_radiative_eV": 1.98, "emission_width_at_300_K_eV": 0.5}}, "ground_state": {"method": "r²SCAN", "program": "our DFT code", "energy_above_hull_meV_per_atom": 0, "magnetic_order": "none"}, "notes_on_the_results": {"notes": ["Aligned by the mean electrostatic potential, HSE06's valence-band top lies 0.51 eV below r²SCAN's, and its conduction-band bottom 0.38 eV above r²SCAN's, whose gap is 2.17 eV with the supercell's settings. Unless it is said below, a deep level stays put while those edges move, so its depth changes by that edge's shift.", "At the level (+1/0) the electron is localised on a single V (one with 4 N neighbours). Its energy is taken from the orbital that it fills, in the distorted cell with that orbital empty, since r²SCAN would spread it out, and moves with the conduction-band bottom from r²SCAN to HSE06. The level (0/−1) isn't settled, since if the localised electron comes out too deep, it comes out too near the conduction band. The crossing (+1/−1) doesn't depend on that, and lies 2.74 eV above the valence-band top.", "At a charge of +1, it has 1 N at 1.05 Å. At a charge of −1, it has 1 V at 1.69 Å. At a charge of 0 the defect has the localised electron. 72% of its orbital is on one V, with 7% on another V nearby. The first V's 4 bonds to N, of 1.73 to 1.89 Å, lengthen by between 0.03 and 0.07 Å.", "At a charge of 0 the defect can capture a hole from the valence-band top, which frees 2.44 eV. The atoms then move, by 0.7 amu^½ Å in mass-weighted distance, and give 0.46 eV to phonons, so the emission peaks at 1.98 eV. Of that relaxation, 0.17 eV is the correction for the cell's size, mostly for the ions' polarisation beyond it. The motion and its forces are only those within the cell. By the forces that set off that motion, the phonons' mean energy is 94 meV, and so the Huang–Rhys factor is 4.9. That makes the band 0.49 eV wide at half its height in the cold, and 0.50 eV at 300 K. The two states' parabolas cross 2.1 eV up, which is the classical barrier to capture without light. Any error in HSE06's gap passes into these energies. Stiff modes rule the phonons' mean energy, so the Huang–Rhys factor is a lower bound. In our tests in GaN, this method's emission peaks were 0.15 to 0.9 eV too low.", "These numbers aren't settled, and are only for information. Counted from the valence-band top, the runs put the level (0/−1) at 3.04 eV.", "H₂ is taken as no richer than at 1000 K and 1 bar, and all else is at 0 K. With the Fermi level less than 0.71 eV above the valence-band top its energy is below zero, so it would form until it had pushed the Fermi level back."], "on_the_method": {"known_error": "This sort of defect wasn't checked systematically, but donors' levels deeper than 0.1 eV were 0.4 eV from measured ones on average, and anion vacancies' 0.6 eV; formation energies were 0.5 eV off for Schottky and Frenkel pairs, nearly all in halides, and a like calculation of neutral oxygen vacancies was 0.8 eV off."}}, "run_times": {"this_property": ["Our DFT code, r²SCAN single point (12 atoms, 72 k-points): 5 s on 4 vCPUs (Intel Xeon 6975P-C).", "Our DFT code, HSE06 single point with band energies (12 atoms, 64 k-points, bands at 4 k-points): 47 s on 16 vCPUs (Intel Xeon).", "Our DFT code, r²SCAN single point with band energies (12 atoms, 126 k-points, bands at 4 k-points): 15 s on 4 vCPUs (Intel Xeon).", "Our DFT code, r²SCAN DFPT Γ-point phonons, permittivity and Born charges with their ground state (12 atoms, 96 k-points, further k-points of its own for the field's response): 87 s on 4 vCPUs (Intel Xeon Platinum 8175M).", "pydefect, finite-size charge corrections, 17 runs: 2 to 3 s each on 4 vCPUs (AMD EPYC), summing to 36 s.", "Its runs, timed or not, include those on the perfect crystal, and any on an element, but not those behind its hull of competing phases."]}}